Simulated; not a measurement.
{"formula": "Cs4N2Br3", "space_group": "C2/c", "property": "Bader charges", "method": {"name": "r²SCAN+rVV10, with Bader's analysis of the density", "program": "our DFT code", "known_error": "In our tests on over 100 crystals, our DFT code's and VASP's mean charges of an element differed by 0.01 e in the median, and by about 0.3 e at most, in perchlorates, where our DFT code's match a calculation with all the electrons."}, "notes": ["A Bader charge is not an oxidation state: in a salt it's usually smaller, and in an alloy it also counts how the atoms share the space.", "Our own script averages the atoms' charges, and gives any maximum of the density on a bond between two like atoms of a non-metal or metalloid to those atoms.", "The remaining notes are on the crystal's structure and ground state.", "r²SCAN+rVV10 can choose the wrong magnetic order, or give one to a crystal that really has none."], "caution": "The crystal's structure or ground state is in some doubt; see the notes after the results.", "structure": {"cell": {"a": 16.993, "b": 9.186, "c": 9.488, "beta": 98.9}, "sites": [["Cs", "8f", 0.0472, 0.2201, 0.0249], ["Cs", "8f", 0.2169, 0.4599, 0.3154], ["N", "8f", 0.229, 0.2704, 0.039], ["Br", "4e", 0, 0.5179, 0.25], ["Br", "8f", 0.1341, 0.1006, 0.3804]], "relaxed_in": "r²SCAN+rVV10", "starting_structure": "a calculated one from the Alexandria database"}, "values": {"mean_charges_e": {"Cs": 0.83, "N": -0.4, "Br": -0.84}, "mean_basin_volumes_Å3": {"Cs": 39.4, "N": 18.3, "Br": 46.6}}, "ground_state": {"method": "r²SCAN+rVV10", "program": "our DFT code", "energy_above_hull_meV_per_atom": 70, "magnetic_order": "ferromagnetic", "kind_of_order_is_decided_in_this_method": false}, "notes_on_the_results": {"notes": ["The basins leave out 9% of the cell, where the density is under 0.001 electrons per bohr³.", "The remaining notes are on the crystal's structure and ground state.", "The magnetic order is undecided, since a rougher run with opposed spins, which are slight within the atomic spheres, ended near or below parallel spins and wasn't followed up.", "Where a spin is spread over several atoms, as here, the gap in r²SCAN+rVV10 was typically about half of HSE06's in our tests."]}, "run_times": {"this_property": ["Our DFT code, r²SCAN+rVV10 single point with Bader charges (18 atoms, 50 k-points, spin-polarised): 49 s on 16 vCPUs (Intel Xeon)."]}}